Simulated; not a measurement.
{"formula": "C6H7ClN2O2", "space_group": "P-1", "property": "band gap under pressure", "method": {"name": "r²SCAN+rVV10, from cells of slightly less and more volume with the shape and atoms relaxed, at 0 K", "program": "dft", "known_error": "In our tests of r²SCAN on nine mostly stiff crystals without moments, the gap's dE/d ln V was on average 1.0 eV from the measured one and its dE/dP 7 meV per GPa, though a soft crystal's error per GPa can be many times that."}, "notes": ["Its molecules, chains or layers are only weakly bound to one another, so the modulus, and any slope per GPa, is rough.", "The remaining notes are on the crystal's structure and ground state.", "In a crystal of molecules, the gap in r²SCAN+rVV10 was typically 35 to 45% narrower than by G₀W₀ in our tests."], "caution": "Some of these results are doubtful; see the notes after them.", "structure": {"cell": {"a": 6.831, "b": 6.682, "c": 8.981, "alpha": 102.81, "beta": 90.67, "gamma": 112.65}, "sites": [["C", "2i", 0.0013, 0.2651, 0.3188], ["C", "2i", 0.0549, 0.73, 0.8264], ["C", "2i", 0.0848, 0.2639, 0.0595], ["C", "2i", 0.1975, 0.2535, 0.3556], ["C", "2i", 0.2593, 0.2478, 0.5116], ["C", "2i", 0.328, 0.2453, 0.2414], ["H", "2i", 0.1036, 0.735, 0.1152], ["H", "2i", 0.1045, 0.7313, 0.5924], ["H", "2i", 0.1397, 0.2615, 0.8328], ["H", "2i", 0.2044, 0.7229, 0.859], ["H", "2i", 0.3721, 0.2403, 0.0149], ["H", "2i", 0.4783, 0.2313, 0.2586], ["H", "2i", 0.4733, 0.2157, 0.6316], ["O", "2i", 0.1523, 0.2666, 0.6178], ["O", "2i", 0.4408, 0.2212, 0.5241], ["N", "2i", 0.0424, 0.2699, 0.9167], ["N", "2i", 0.2702, 0.2491, 0.0993], ["Cl", "2i", 0.4447, 0.7967, 0.1557]], "relaxed_in": "r²SCAN+rVV10", "starting_structure": "a measured one from the Crystallography Open Database"}, "values": {"gap_slope_with_pressure_meV_per_GPa": -112, "gap_slope_with_log_volume_eV": 1.41, "least_direct_gap_slope_with_log_volume_eV": 0.97, "hydrostatic_bulk_modulus_GPa": 12.6}, "ground_state": {"method": "r²SCAN+rVV10", "program": "dft", "energy_above_hull_meV_per_atom": 160, "band_gap_eV": 3.22, "magnetic_order": "none"}, "notes_on_the_results": {"notes": ["With 2% less and more volume (steps of 0.02 in ln V), and the shape and atoms relaxed, the pressure changes by +0.27 and −0.23 GPa, which is a bulk modulus of 12.6 GPa. Each 1% of volume changes a by 0.48%, b by 0.38% and c by −0.06%, and the angles too.", "The r²SCAN+rVV10 gap changes by −28 meV when squeezed and by +29 meV when stretched, so dE/d ln V is 1.41 eV and dE/dP is −112.1 meV per GPa.", "The least direct gap changes by −19 meV when squeezed and by +20 meV when stretched, so its dE/d ln V is 0.97 eV and its dE/dP is −76.8 meV per GPa.", "A slope of under 1 eV in the volume is within the method's error, so even its sign is unsure."]}, "run_times": {"this_property": ["r²SCAN+rVV10 relaxation in a fixed cell, 11 runs (36 atoms, 120 k-points): from 13 s (1 step) to 70 s (8 steps) on 16 vCPUs, summing to 6.2 min.", "r²SCAN+rVV10 single point with band energies, 3 runs (36 atoms, 24 k-points, bands at 80 k-points): 9 to 19 s each on 16 vCPUs, summing to 46 s.", "Together these used 1.9 vCPU-hours."]}}